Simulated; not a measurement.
{"material": "Fd-3m ZnGa₂O₄(110) on Im-3m Ta(110)", "what": "A dielectric film's permittivity, and the inverse capacitance of its ideal interface, calculated in r²SCAN+rVV10", "check_against_measurements": "The interface capacitance from this method failed its check against measurements, so it is only an ideal, abrupt interface's and shouldn't be taken for a real device's. On six measured capacitors it did worse than guessing, being about 60 m²/F too low for two of amorphous Al₂O₃, for which sapphire stood in, and from 7 too low to 9 too high for the others. The permittivities were far better than guessing, but also missed the bars that were set beforehand: the static one through a few crystals with soft modes, and the electronic one narrowly.", "cell": {"method": "Both lattices are from r²SCAN+rVV10 in VASP, and the electrode is strained to fit the film. This is the pair's smallest fit, whose faces needn't be those that would grow. The learned potential PET-MAD, with D3's dispersion, relaxed 32 placings and chose the endings and how the two lie. r²SCAN+rVV10 in our DFT code then relaxed the stack to 0.01 eV/Å, within any symmetry that it nearly had, and with the electrode's last 3 Å held where that potential left it. The DFT runs have no spin. It wasn't searched for unstable modes, and nothing tests whether the two would react.", "film": {"bulk_lattice_lengths_A": [8.322, 8.322, 8.322], "atoms": 112, "thickness_between_outer_atoms_A": 23.8, "plane_at_the_interface_before_relaxing": "2 O and 1 Ga"}, "electrode": {"bulk_lattice_lengths_A": [3.294, 3.294, 3.294], "atoms": 30, "thickness_between_outer_atoms_A": 9.2, "plane_at_the_interface_before_relaxing": "6 Ta", "strain_in_the_plane": "+3.1% and +3.1%"}, "shortest_distance_across": "2.08 Å, from the electrode's Ta to the film's O"}, "definitions": "The permittivity is along the film's normal. For a film of thickness t, 1/C per area is t/(ε ε₀) plus this one interface's inverse capacitance, and a capacitor's other interface adds its own. t counts from where the film would begin if all its atoms had the density of its middle, and each Å by which that plane is moved into the film adds 11.29/ε m²/F. A negative value only means that the film acts thinner than t. The added oxide thickness is the same quantity in Å of SiO₂. The electrode's imperfect screening is included. A small part of that, the Fermi level's rise within its bands, was worked out from its levels outside the program. Here t counts from 0.94 Å above the electrode's highest atom. Our DFT code's own output counts t from the input's dielectric_boundary, midway between the two sides, and lacks that small part, so it prints another value.", "with_relaxed_ions": {"method": "r²SCAN+rVV10, with electrons drawn in by a charged sheet over the film. The ions relax in its field, at 0 K, with the film free along its normal and in shear but clamped in its plane. Constant forces cancel those that the first relaxation left.", "program": "our DFT code", "no_value": "The gate changed the filling of the film's own levels by more than our limit, which is 2% of the added carriers. That says nothing of a real stack's leakage, since this functional's gaps are too narrow and the levels may belong to the film's cut faces."}, "with_frozen_ions": {"method": "r²SCAN+rVV10, on 5×3 k-points with 0.15 eV of Gaussian smearing. A charged sheet over the film draws in 3×10¹² electrons per cm², and the values come from a straight line through the potential's change in the film. The ions are frozen.", "program": "Our DFT code (PAW, 500 eV)", "known_error": "The permittivity was 5% too high on average, against 36 measured crystals. This inverse capacitance wasn't compared with measurements. A k-mesh twice as fine moved it by up to 0.3 m²/F on ten electrodes. VASP repeated it within 0.5 on five of the six stacks that had a value in both codes.", "warnings": ["Some of these results are doubtful; see the notes after them."], "why_null": "The film is too thin or uneven for one permittivity, which varies by 67% in its middle. The inverse capacitance's own estimated error is 2.1 m²/F.", "errors_from_the_lines_bend_and_any_leak_alone": {"permittivity": 30.0, "inverse_capacitance_m2_per_F": 2.0}, "electronic_permittivity": null, "inverse_interface_capacitance_m2_per_F": null, "added_oxide_thickness_A": null, "notes_on_the_results": {"warnings": ["The gate stack's results may be inaccurate because the permittivity varies by 67.2% near the middle of the film. Use a thicker film of one material."]}}, "bulk_crystal": {"method": "The dielectric response of the film's bulk crystal in r²SCAN+rVV10, along the film's normal, at 0 K and in a fixed cell", "program": "our DFT code", "known_error": "Against measurements, the electronic value was 5% too high on average (41 crystals). The static one was a median of 5% off (43), but up to 60% too high where a mode is soft, and over three times too high in rutile.", "pressure_at_this_lattice_GPa": -1.0, "static_permittivity": 10.5, "electronic_permittivity": 3.87}, "structure": {"about": "As relaxed above. The first 112 atoms are the film's.", "cell_in_the_plane_A": [[5.885, 0.0], [0.0, 8.322]], "symbols": "O Ga O Zn Zn Ga Ga O O O O O O Ga Ga O O Zn Zn Ga Ga O O O O O O Ga Ga O O Zn Zn Ga Ga O O O O O O Ga Ga O O Zn Zn Ga Ga O O O O O O Ga Ga O O Zn Zn Ga Ga O O O O O O Ga Ga O O Zn Zn Ga Ga O O O O O O Ga Ga O O Zn Zn Ga Ga O O O O O O Ga Ga O O Zn Zn Ga Ga O O O O O Ga O Ta Ta Ta Ta Ta Ta Ta Ta Ta Ta Ta Ta Ta Ta Ta Ta Ta Ta Ta Ta Ta Ta Ta Ta Ta Ta Ta Ta Ta Ta", "positions_A": "0.00 0.65 39.84; 0.00 7.28 39.41; 0.00 5.39 39.46; 0.00 1.95 38.44; 2.94 8.04 37.83; 4.55 5.01 38.06; 1.34 5.01 38.06; 1.39 7.03 38.08; 1.51 3.18 38.13; 4.50 7.03 38.08; 4.37 3.18 38.13; 0.00 5.26 36.69; 2.94 5.06 36.95; 2.94 3.00 36.89; 5.89 7.22 36.59; 5.89 0.85 36.57; 2.94 1.08 36.56; 2.94 6.14 35.24; 5.89 4.02 35.16; 1.46 1.01 35.22; 4.43 1.01 35.22; 4.26 2.96 35.25; 4.53 7.32 35.19; 1.63 2.96 35.25; 1.36 7.32 35.19; 2.94 1.08 33.90; 0.00 0.89 33.88; 0.00 7.23 33.72; 2.94 3.07 33.80; 2.94 5.05 33.63; 0.00 5.24 33.61; 0.00 2.03 32.27; 2.94 -0.06 32.30; 4.41 5.14 32.29; 1.47 5.14 32.29; 1.34 7.13 32.27; 1.61 3.16 32.30; 4.55 7.13 32.27; 4.28 3.16 32.30; 0.00 5.24 30.95; 2.94 5.04 30.96; 2.94 3.05 30.84; 0.00 7.22 30.81; 0.00 0.88 30.68; 2.94 1.07 30.69; 2.94 6.19 29.36; 0.00 4.10 29.35; 1.47 0.98 29.35; 4.41 0.98 29.35; 4.28 2.96 29.36; 4.55 7.32 29.34; 1.61 2.96 29.36; 1.34 7.32 29.34; 2.94 1.08 28.02; 0.00 0.89 28.02; 0.00 7.23 27.87; 2.94 3.07 27.90; 2.94 5.05 27.75; 0.00 5.24 27.75; 0.00 2.02 26.41; 2.94 -0.07 26.43; 4.41 5.14 26.42; 1.47 5.15 26.42; 1.33 7.13 26.40; 1.60 3.16 26.43; 4.55 7.13 26.40; 4.28 3.16 26.43; 0.00 5.24 25.08; 2.94 5.04 25.09; 2.94 3.05 24.99; 0.00 7.21 24.93; 0.00 0.88 24.81; 2.94 1.07 24.82; 2.94 6.20 23.50; 0.00 4.11 23.48; 1.47 0.98 23.48; 4.41 0.98 23.48; 4.28 2.97 23.52; 4.55 7.32 23.44; 1.60 2.96 23.53; 1.33 7.32 23.45; 2.94 1.08 22.15; 0.00 0.89 22.13; 0.00 7.25 21.95; 2.93 3.10 22.10; 2.93 5.07 21.90; 0.00 5.26 21.86; 5.87 2.02 20.53; 2.96 8.23 20.58; 4.41 5.15 20.55; 1.44 5.15 20.53; 1.31 7.14 20.47; 1.60 3.15 20.66; 4.55 7.11 20.46; 4.29 3.16 20.64; 5.84 5.22 19.13; 2.91 5.05 19.28; 2.95 3.00 19.27; 5.84 7.14 18.87; 5.80 0.83 18.91; 3.09 1.02 18.91; 3.02 6.34 17.90; 5.70 4.22 17.27; 1.51 0.94 17.92; 4.58 1.18 17.36; 4.08 3.14 17.75; 4.58 7.32 17.32; 1.43 2.89 18.02; 1.41 7.38 17.57; 1.90 1.00 16.06; 2.48 3.45 16.58; 2.63 5.56 16.07; 2.13 7.43 6.00; 1.15 0.49 8.12; 2.12 7.43 10.42; 1.13 0.48 12.67; 1.95 7.40 15.22; 3.11 1.88 6.00; 2.13 3.26 8.12; 3.13 1.87 10.38; 2.12 3.29 12.56; 3.18 1.84 14.66; 4.10 4.65 6.00; 3.11 6.04 8.12; 4.09 4.65 10.37; 3.10 6.06 12.61; 4.06 4.69 14.75; 5.08 7.43 6.00; 4.09 0.49 8.12; 5.07 7.43 10.41; 4.12 0.43 12.64; 5.07 7.39 15.16; 0.17 1.88 6.00; 5.07 3.26 8.12; 0.19 1.88 10.38; 5.09 3.23 12.62; 0.16 1.82 14.91; 1.15 4.65 6.00; 0.17 6.04 8.12; 1.15 4.66 10.38; 0.15 6.08 12.67; 1.00 4.63 14.75"}, "run_times": ["structure search with the learned potential PET-MAD and D3 (142 atoms): 359 s on 16 vCPUs (AMD EPYC).", "r²SCAN+rVV10 relaxation of the stack in our DFT code (142 atoms): 719 s on 16 vCPUs (AMD EPYC).", "r²SCAN+rVV10 gating of the stack with frozen ions in our DFT code (142 atoms): 1,043 s on 16 vCPUs (AMD EPYC).", "r²SCAN+rVV10 gating of the stack with relaxed ions in our DFT code (142 atoms): 3,722 s on 32 vCPUs (AMD EPYC).", "r²SCAN+rVV10 dielectric response of the bulk crystal in our DFT code (14 atoms): 44 s on 16 vCPUs (AMD EPYC)."]}